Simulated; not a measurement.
{"formula": "BaInAlF6", "space_group": "P3m1", "property": "infrared spectrum", "method": {"name": "r²SCAN, from the harmonic vibrations at Γ and the Born charges", "program": "dft", "known_error": "In our tests of r²SCAN on 200 measured infrared and Raman lines of 41 crystals, half of the frequencies were within 1.6% and nine in ten within 7%, soft ones worst, but no intensity was compared with a measurement."}, "notes": ["By symmetry, the optical modes are 6A1 + 8E, seen in both Raman and infrared spectra; and 2A2, seen in neither.", "Only a few kinds of bond are examined in naming a mode's motion, so it may also stretch others.", "The lines are at their harmonic, transverse frequencies. Stability away from Γ wasn't calculated. Intensities are areas, averaged over directions and for a mole of the formula as it's written. A relative one has the largest as 100, and is null where symmetry forbids the line. Brackets give the direction of the field that is absorbed. Only the main shares of the kinetic energy are given.", "The remaining notes are on the crystal's structure and ground state.", "The gap of a halide in r²SCAN is typically 25 to 35% too narrow, by our tests."], "values": {"infrared_active_lines": 14, "strongest_line_cm-1": 577, "its_intensity_km_per_mol": 1034, "total_intensity_km_per_mol": 2897, "highest_polar_longitudinal_frequency_cm-1": 648, "lines": [{"frequency_cm-1": 71, "symmetry": "A1 (∥ c)", "relative_intensity": 10, "raman_active": true, "kinetic_energy": "In 61%, F 29%"}, {"frequency_cm-1": 75, "symmetry": "E (⊥ c)", "relative_intensity": 27, "raman_active": true, "kinetic_energy": "F 82%", "motion": "turns AlF₆ groups"}, {"frequency_cm-1": 83, "symmetry": "E (⊥ c)", "relative_intensity": 7, "raman_active": true, "kinetic_energy": "In 55%, F 25%, Ba 20%"}, {"frequency_cm-1": 88, "symmetry": "A1 (∥ c)", "relative_intensity": 12, "raman_active": true, "kinetic_energy": "Ba 64%, F 23%"}, {"frequency_cm-1": 97, "symmetry": "A2", "relative_intensity": null, "raman_active": false, "kinetic_energy": "F 100%", "motion": "turns AlF₆ groups"}, {"frequency_cm-1": 102, "symmetry": "E (⊥ c)", "relative_intensity": 43, "raman_active": true, "kinetic_energy": "F 53%, Ba 44%"}, {"frequency_cm-1": 210, "symmetry": "E (⊥ c)", "relative_intensity": 1, "raman_active": true, "kinetic_energy": "F 100%", "motion": "bends AlF₆ groups"}, {"frequency_cm-1": 240, "symmetry": "A2", "relative_intensity": null, "raman_active": false, "kinetic_energy": "F 100%", "motion": "bends AlF₆ groups"}, {"frequency_cm-1": 290, "symmetry": "E (⊥ c)", "relative_intensity": 5, "raman_active": true, "kinetic_energy": "F 98%", "motion": "bends AlF₆ groups"}, {"frequency_cm-1": 305, "symmetry": "A1 (∥ c)", "relative_intensity": 0, "raman_active": true, "kinetic_energy": "F 98%", "motion": "bends AlF₆ groups"}, {"frequency_cm-1": 353, "symmetry": "A1 (∥ c)", "relative_intensity": 10, "raman_active": true, "kinetic_energy": "F 77%, Al 22%", "motion": "bends AlF₆ groups"}, {"frequency_cm-1": 372, "symmetry": "E (⊥ c)", "relative_intensity": 2, "raman_active": true, "kinetic_energy": "F 99%", "motion": "stretches Al–F antisymmetrically"}, {"frequency_cm-1": 382, "symmetry": "E (⊥ c)", "relative_intensity": 21, "raman_active": true, "kinetic_energy": "F 78%, Al 22%", "motion": "bends AlF₆ groups"}, {"frequency_cm-1": 532, "symmetry": "A1 (∥ c)", "relative_intensity": 0, "raman_active": true, "kinetic_energy": "F 100%", "motion": "stretches Al–F symmetrically"}, {"frequency_cm-1": 555, "symmetry": "A1 (∥ c)", "relative_intensity": 41, "raman_active": true, "kinetic_energy": "Al 56%, F 44%", "motion": "stretches Al–F antisymmetrically"}, {"frequency_cm-1": 577, "symmetry": "E (⊥ c)", "relative_intensity": 100, "raman_active": true, "kinetic_energy": "Al 62%, F 38%", "motion": "stretches Al–F antisymmetrically"}]}, "structure": {"cell": {"a": 5.639, "c": 4.739}, "sites": [["Ba", "1a", 0, 0, 0], ["In", "1b", "1/3", "2/3", 0.4555], ["Al", "1c", "2/3", "1/3", 0.6624], ["F", "3d", 0.514, 0.486, 0.8815], ["F", "3d", 0.8236, 0.1764, 0.4579]], "relaxed_in": "r²SCAN", "starting_structure": "a calculated one from the Alexandria database"}, "ground_state": {"method": "r²SCAN", "program": "dft", "energy_above_hull_meV_per_atom": 50, "magnetic_order": "none"}, "notes_on_the_results": {"notes": ["The Born charges, as means over directions and each element's atoms, are 2.81 for Ba, 2.06 for In, 2.96 for Al and −1.31 for F. A line's dipole needn't follow from the mean Born charges, since their principal values run from −1.80 to −0.81 for F."]}, "run_times": {"this_property": ["r²SCAN DFPT Γ-point phonons, permittivity and Born charges with their ground state (9 atoms, 80 k-points, further k-points of its own for the field's response): 22 s on 16 vCPUs (Intel Xeon)."]}}